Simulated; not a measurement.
{"formula": "LaPd6In", "space_group": "P4/mmm", "property": "optical response and colour of a metal", "method": {"name": "r²SCAN", "program": "dft", "known_error": "In our tests on 21 metals, its reflectance near 633 nm missed the measured one by 4 percentage points in the median, but by 19 to 28 in copper, TiN and AuAl₂, and in an earlier test by 38 in VN."}, "notes": ["The spectrum is that of independent particles, without local fields or spin–orbit coupling. The free electrons' damping isn't calculated, but taken as 0.1 eV. The transitions between bands are smeared by 0.1 eV, and their lifetimes, which would smooth peaks and dips, are left out.", "A reflectance is a flat surface's at normal incidence, and the colour is that of its mirror reflection in daylight. They and ε are means over polarisations. The film is free-standing and has that mean ε, and the sunlight is AM1.5G. The sphere is far smaller than the wavelength, and a value for a range is a mean over photon energy.", "r²SCAN misplaces the f levels of La, so the transitions from or to them are unreliable.", "The lowest plasmon is taken as the first energy at which ε₁ rises through zero with an ε₂ under 2, or under 5 if that zero is sharp. The strongest peak of energy loss can lie far higher. Over 8 eV ε₁ often grazes zero, so the plasmon can be many eV wide, and another zero could have counted. Its energy hasn't been tested against measurement."], "values": {"unscreened_plasma_energy_of_free_electrons_eV": 3.14, "polarisation_of_plasmon_and_onset": "none, as they are those of the mean ε", "lowest_plasmon_eV": 9.76, "interband_onset_eV": null, "reflectance_percent": {"450 nm": 52, "550 nm": 56, "633 nm": 55, "650 nm": 55}, "permittivity_at_633_nm": {"ε1": 4.3, "ε2": 26}, "interband_ε2": {"0.5 eV": 15, "0.75 eV": 28, "1 eV": 28, "1.25 eV": 39, "1.5 eV": 31, "2 eV": 26, "3 eV": 15, "5 eV": 7.8}, "colour_CIELAB": {"L*": 79, "a*": -1, "b*": 3, "C*": 3}, "sunlight_absorbed_by_an_opaque_piece_percent": 44, "daylight_through_a_10_nm_film_percent": 19, "width_of_hyperbolic_range_eV": 0.0, "absorption_of_a_small_sphere_in_water_um2_per_um3": {"400 to 700 nm": 14, "700 to 1350 nm": 4.0}, "mean_interband_ε2_from_800_to_2500_nm": 30}, "structure": {"cell": {"a": 4.143, "c": 8.068}, "sites": [["La", "1a", 0, 0, 0], ["Pd", "1c", 0.5, 0.5, 0], ["Pd", "1d", 0.5, 0.5, 0.5], ["Pd", "4i", 0, 0.5, 0.2656], ["In", "1b", 0, 0, 0.5]], "relaxed_in": "r²SCAN", "starting_structure": "a calculated one from the Alexandria database"}, "ground_state": {"method": "r²SCAN", "program": "dft", "energy_above_hull_meV_per_atom": 19, "magnetic_order": "none"}, "notes_on_the_results": {"notes": ["The free electrons' plasma energy is 3.14 eV (3.1 across c and 3.2 along c). The mean ε₁ first rises through zero at 0.46 eV, but with an ε₂ of 23 that is too damped to count as a plasmon. The lowest zero that is sharp, or has little loss, is the plasmon at 9.76 eV.", "Up to 8 eV, the mean ε₂ of the transitions between bands has a local peak of 40 at 1.3 eV. It is already over 1 at 0.3 eV, the lowest energy that is looked at, so no onset is given. A clear window, in which it stays under 1 just above the plasmon, is looked for only where the plasmon lies under 5 eV.", "The absorption of a small sphere of it in water has no strong, clear peak between 0.5 and 5 eV, but rises to 64 μm² per μm³ by 5 eV. The sphere's plasmon needs ε₁ near −3.5 and a small ε₂.", "From 2.20 eV to 2.48 eV, ε₁ is negative for one polarisation and positive for another, and that is the widest of several such stretches. But to count as hyperbolic it has to be larger in size than ε₂ in both, and no such range is 0.05 eV wide. Within that stretch it comes nearest at 2.40 eV, where ε is −3.0 + 19i across c and 1.6 + 22i along c."]}, "run_times": {"this_property": ["r²SCAN single point with independent-particle optics (8 atoms, 432 k-points, 151 bands, k·p interpolation between the k-points): 2.9 min on 4 vCPUs (AMD EPYC)."]}}